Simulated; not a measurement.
{"formula": "La4In3Ge", "space_group": "Pmm2", "property": "magnetic moments under pressure", "method": {"name": "r²SCAN, from cells of slightly less and more volume with the shape and atoms relaxed, at 0 K", "program": "dft", "known_error": "In our tests of r²SCAN on three strongly magnetic metals, the net moment's fall with pressure was within 12% of the measured one in two of them, but three times too small in YFe₂, and in 29 crystals whose d ln m/d ln V was 1 or more, another meta-GGA found no magnetic order in half, and typically differed by a factor of two in the rest."}, "notes": ["The remaining notes are on the crystal's structure and ground state.", "r²SCAN can give a metal moments that are too large, or that the real one lacks, and can choose the wrong order."], "caution": "The crystal's structure or ground state is in some doubt; see the notes after the results.", "values": {"log_moment_slope_with_log_volume": -0.19, "hydrostatic_bulk_modulus_GPa": 52.4}, "structure": {"cell": {"a": 4.446, "b": 4.763, "c": 11.942}, "sites": [["La", "1a", 0, 0, 0], ["La", "1b", 0, 0.5, 0.4981], ["La", "1c", 0.5, 0, 0.2693], ["La", "1d", 0.5, 0.5, 0.7878], ["In", "1a", 0, 0, 0.7161], ["In", "1b", 0, 0.5, 0.2087], ["In", "1c", 0.5, 0, 0.5593], ["Ge", "1d", 0.5, 0.5, 0.0604]], "relaxed_in": "r²SCAN", "starting_structure": "a calculated one from the Alexandria database"}, "ground_state": {"method": "r²SCAN", "program": "dft", "energy_above_hull_meV_per_atom": 42, "magnetic_order": "antiferromagnetic", "kind_of_order_is_decided_in_this_method": false}, "notes_on_the_results": {"notes": ["With 2% less and more volume (steps of 0.02 in ln V), and the shape and atoms relaxed, in the same magnetic order, the pressure changes by +1.09 and −1.01 GPa, which is a bulk modulus of 52.4 GPa. Each 1% of volume changes a by 0.33%, b by 0.37% and c by 0.31%.", "The integral of the spin density's size, which is 0.23 μB per atom, changes by +0.36% when squeezed and by −0.39% when stretched, so d ln m/d ln V is −0.19.", "The remaining notes are on the crystal's structure and ground state.", "The magnetic order is undecided, since the lowest states are too close to rank with confidence."]}, "run_times": {"this_property": ["r²SCAN relaxation in a fixed cell, 8 runs (16 atoms, 216 k-points, spin-polarised): from 2.3 min (3 steps) to 9.3 min (4 steps) on 16 vCPUs (Intel Xeon), summing to 31 min."]}}